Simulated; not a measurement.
{"material": "HfO2 with Mg on 3.12% of the cation sites, compensating vacancies on 1.56% of the O sites and uncompensated vacancies on 3.12% of the O sites, stress-free", "wanted": "its permittivity, stiffness and piezoelectric constants", "series": ["HfO2 with 1 Mg on cation sites, 1 anion vacancy and n uncompensated anion vacancies, in a cell of 32 formula units, stress-free: the number n changes", "Fluorite oxides with 1 Mg on cation sites, 1 anion vacancy and 2 uncompensated anion vacancies, in a cell of 32 formula units, stress-free: the host changes", "HfO2 with 1 X on cation sites, 1 anion vacancy and 2 uncompensated anion vacancies, in a cell of 32 formula units, stress-free: the element X changes"], "method": "Plane-wave PAW DFT in our DFT code, at 0 K, in a neutral periodic cell of 32 formula units, Hf31MgO61, with a smooth cutoff centred at 570 eV (510 in HSE06). Structures were searched with the learned potential PET-MAD, and relaxed on the forces of r²SCAN+rVV10. The cations are in one fixed quasi-random arrangement. Vacancies and guest anions are on the lowest sites that a search of each stress-free phase found. The search for the tetragonal phase leans against forms in which Hf and Zr lose their eighth bond, so such a form can lie lower. The cell's edges are relaxed and its angles held, but for the monoclinic one. Values in r²SCAN, PBEsol, LDA and HSE06 are each relaxed again in that functional, on its own lattice. Gaps are between the last filled and the first empty level on four k-points that include Γ, after a search for lower electronic states. Optical permittivities and Born charges are by perturbation theory, on k-points that our DFT code refines. The ions' harmonic response, the stiffness and the Berry phases are by finite differences on the k-point (¼, ¼, ¼), and in HSE06 on those four points.", "definitions": "Permittivities are relative and at fixed strain, stiffnesses are at fixed field, and piezoelectric constants are the proper ones. All are those of one domain, with no part from moving walls, hopping defects or a change of phase. Axes 1, 2 and 3 are x, y and z, which lie along or near each cell's a, b and c. In the polar phase a is the long axis, and c points along the polarisation as counted from the fluorite structure. The tetragonal phase has a cell like the fluorite's, and its fourfold axis is that of its largest shift, which is usually a. d33f is along c, with the plane across it clamped. A mean is a third of the trace. The effective polar frequency is that at which one vibration with all the Born charges' strength would give the ions' part of the permittivity. The shifts are means along axis 3, for a field or a strain along it, and linearity is tested only there. Coordinations are Hoppe's effective ones.", "known_errors": ["Mean errors of r²SCAN+rVV10 against measurements at room temperature, with marks that were set beforehand: monoclinic and polar fluorites' static permittivity, 17% on 4 values (mark 25%); bulk yttria-stabilised zirconia's static permittivity, 21% on 4 values (mark 20%) and 44% on 1 change with doping, which misses; doped tetragonal and cubic films' static permittivity, 41% on 6 values (mark 25%), which misses; yttria-stabilised zirconia's optical permittivity, 9% on 1 value (mark 10%).", "For HfO2 and its alloys alone, the sizes were off by these amounts: static permittivity −31 to +145% (8 values).", "For ZrO2 and its alloys alone, the sizes were off by these amounts: static permittivity −11 to +27% (6 values); optical permittivity +9% (1 value).", "Laboratories differ by up to about half on these permittivities. Stiffnesses, piezoelectric constants, strained films and uncompensated vacancies weren't checked against measurements.", "Against denser k-meshes, in one or two doped cells, the semilocal permittivities, stiffnesses and e33 moved by 0.2% at most, and the shears' e by under 2%, but the one k-point splits tetragonal HfO2's two equal principal values by up to 6%.", "In 16 polar cells VASP, along our DFT code's patterns of shifts, differed on average by 2.9% in the ions' part of ε33, 3.7% in e33 and 0.6% in C33.", "In 3 doped hafnias, the standard deviation between two or three quasi-random arrangements was 0 to 2% in the monoclinic phase's mean static permittivity, 1 to 5% in the polar one's, 18 to 39% in the tetragonal one's and 7 to 43% in e33.", "In 5 doped zirconias, the standard deviation between two or three quasi-random arrangements was 0 to 1% in the monoclinic phase's mean static permittivity, 1 to 10% in the polar one's, 2 to 7% in the tetragonal one's and 3 to 32% in e33."], "doubts": ["Some of these results are doubtful; see the notes after them."], "phases": {"polar orthorhombic (Pca2₁)": {"mean_static_permittivity": {"r²SCAN+rVV10": 21.0, "r²SCAN": 21.6, "PBEsol": 22.3, "LDA": 21.3, "HSE06": 20.8}, "static_permittivity_11_22_33": {"r²SCAN+rVV10": [18.6, 22.2, 22.1], "r²SCAN": [19.1, 23.0, 22.7], "PBEsol": [19.9, 24.0, 23.1], "LDA": [19.0, 22.9, 22.0], "HSE06": [18.3, 22.0, 22.1]}, "mean_optical_permittivity": {"r²SCAN+rVV10": 4.99, "r²SCAN": 4.96, "PBEsol": 5.45, "LDA": 5.49, "HSE06": 4.63}, "e33_C_per_m2": {"r²SCAN+rVV10": -1.49, "r²SCAN": -1.37, "PBEsol": -1.44, "LDA": -1.6, "HSE06": -1.37}, "e31_C_per_m2": {"r²SCAN+rVV10": -1.38, "r²SCAN": -1.62, "PBEsol": -1.32, "LDA": -1.08, "HSE06": -1.66}, "e32_C_per_m2": {"r²SCAN+rVV10": -1.34, "r²SCAN": -1.34, "PBEsol": -1.31, "LDA": -1.28, "HSE06": -1.29}, "e15_C_per_m2": {"r²SCAN+rVV10": -0.22, "r²SCAN": -0.28, "PBEsol": -0.21, "LDA": -0.14, "HSE06": -0.3}, "e24_C_per_m2": {"r²SCAN+rVV10": 0.59, "r²SCAN": 0.57, "PBEsol": 0.63, "LDA": 0.67, "HSE06": 0.5}, "d33_pm_per_V": {"r²SCAN+rVV10": -2.7, "r²SCAN": -2.1, "PBEsol": -2.7, "LDA": -3.3, "HSE06": -2.1}, "d31_pm_per_V": {"r²SCAN+rVV10": -2.2, "r²SCAN": -3.3, "PBEsol": -2.1, "LDA": -0.9, "HSE06": -3.6}, "d32_pm_per_V": {"r²SCAN+rVV10": -1.7, "r²SCAN": -1.6, "PBEsol": -1.8, "LDA": -1.8, "HSE06": -1.4}, "d15_pm_per_V": {"r²SCAN+rVV10": -2.5, "r²SCAN": -3.5, "PBEsol": -2.6, "LDA": -1.5, "HSE06": -3.8}, "d24_pm_per_V": {"r²SCAN+rVV10": 6.6, "r²SCAN": 6.5, "PBEsol": 7.6, "LDA": 7.7, "HSE06": 5.5}, "d33f_pm_per_V": {"r²SCAN+rVV10": -3.9, "r²SCAN": -3.56, "PBEsol": -3.95, "LDA": -4.26, "HSE06": -3.51}, "C11_C22_C33_GPa": {"r²SCAN+rVV10": [378, 388, 383], "r²SCAN": [357, 387, 385], "PBEsol": [361, 369, 364], "LDA": [395, 386, 375], "HSE06": [349, 393, 390]}, "C23_C13_C12_GPa": {"r²SCAN+rVV10": [129, 115, 148], "r²SCAN": [128, 106, 138], "PBEsol": [126, 114, 144], "LDA": [134, 130, 162], "HSE06": [128, 101, 134]}, "C44_C55_C66_GPa": {"r²SCAN+rVV10": [90, 87, 126], "r²SCAN": [88, 81, 121], "PBEsol": [83, 81, 119], "LDA": [87, 90, 128], "HSE06": [90, 78, 120]}, "Hill_bulk_and_shear_moduli_GPa": {"r²SCAN+rVV10": [215, 109], "r²SCAN": [208, 106], "PBEsol": [207, 102], "LDA": [223, 108], "HSE06": [206, 107]}, "gap_eV": {"r²SCAN+rVV10": 1.83, "r²SCAN": 1.88, "PBEsol": 1.54, "LDA": 1.46, "HSE06": 2.53}, "lattice_constants_A": {"r²SCAN+rVV10": [5.221, 5.01, 5.04], "r²SCAN": [5.237, 5.023, 5.055], "PBEsol": [5.219, 5.01, 5.038], "LDA": [5.172, 4.969, 4.993], "HSE06": [5.236, 5.027, 5.059]}, "what_explains_them_in_r²SCAN+rVV10": {"volume_per_cation_site_A3": 32.96, "density_g_per_cm3": 10.286, "by_element": {"Mg": {"coordination": 5.6, "bond_A": 2.105, "bader_charge_e": 1.77, "mean_born_charge_e": 2.39, "shift_against_O_pm_per_MV_per_cm": 0.96, "shift_against_O_pm_per_percent_of_strain": -1.92}, "Hf": {"coordination": 6.5, "bond_A": 2.124, "bader_charge_e": 2.65, "mean_born_charge_e": 5.08, "shift_against_O_pm_per_MV_per_cm": 0.71, "shift_against_O_pm_per_percent_of_strain": -1.08}, "O": {"coordination": 3.4, "bond_A": 2.124, "bader_charge_e": -1.37, "mean_born_charge_e": -2.62}}, "largest_shear_stress_that_the_held_shape_leaves_GPa": 0.6, "anions'_mean_polar_shift_A": 0.279, "vacancies'_and_guest_anions'_sites": [{"what": "anion vacancy", "bonded_sites": ["Hf", "Hf", "Hf", "Hf"], "nearest_dopant_A": 5.6, "nearest_vacancy_A": 4.2}, {"what": "anion vacancy", "bonded_sites": ["Hf", "Hf", "Hf", "Hf"], "nearest_dopant_A": 5.7, "nearest_vacancy_A": 3.9}, {"what": "anion vacancy", "bonded_sites": ["Hf", "Hf", "Mg"], "nearest_dopant_A": 2.0, "nearest_vacancy_A": 3.9}], "effective_polar_frequency_per_cm": 312, "ions'_part_of_the_permittivity_33": {"linear": 17.1, "between fields of ±1 MV/cm": 17.1}, "with_the_ions_clamped": {"e33_C_per_m2": 0.57, "C33_GPa": 436}, "ions'_part_of_e33_C_per_m2": {"linear": -2.06, "between strains of ±0.5%": -2.06}}}, "tetragonal (P4₂/nmc)": {"mean_static_permittivity": {"r²SCAN+rVV10": 35.3, "r²SCAN": 43.6, "PBEsol": 33.7, "LDA": 30.3, "HSE06": 27.1}, "static_permittivity's_principal_values": {"r²SCAN+rVV10": [18.9, 33.2, 53.9], "r²SCAN": [19.1, 36.7, 74.9], "PBEsol": [20.2, 33.1, 47.9], "LDA": [20.3, 29.9, 40.7], "HSE06": [18.2, 29.9, 33.2]}, "mean_optical_permittivity": {"r²SCAN+rVV10": 4.99, "r²SCAN": 4.95, "PBEsol": 5.46, "LDA": 5.56, "HSE06": 4.59}, "gap_eV": {"r²SCAN+rVV10": 1.57, "r²SCAN": 1.63, "PBEsol": 1.25, "LDA": 1.09, "HSE06": 2.32}, "lattice_constants_A": {"r²SCAN+rVV10": [5.151, 5.045, 5.046], "r²SCAN": [5.17, 5.057, 5.064], "PBEsol": [5.14, 5.047, 5.053], "LDA": [5.09, 5.003, 5.004], "HSE06": [5.186, 5.066, 5.076]}, "share_of_Hf_and_Zr_with_eight_bonds_of_those_that_vacancies_allow": {"r²SCAN+rVV10": 0.36, "r²SCAN": 0.41, "PBEsol": 0.36, "LDA": 0.41, "HSE06": 0.21}, "no_value": {"r²SCAN+rVV10": "It's unstable against some strain, so nothing that rests on its stiffness is given."}, "what_explains_them_in_r²SCAN+rVV10": {"volume_per_cation_site_A3": 32.78, "density_g_per_cm3": 10.343, "by_element": {"Mg": {"coordination": 4.9, "bond_A": 2.072, "bader_charge_e": 1.77, "mean_born_charge_e": 2.32, "shift_against_O_pm_per_MV_per_cm": 3.84}, "Hf": {"coordination": 6.4, "bond_A": 2.129, "bader_charge_e": 2.65, "mean_born_charge_e": 5.09, "shift_against_O_pm_per_MV_per_cm": 2.37}, "O": {"coordination": 3.4, "bond_A": 2.13, "bader_charge_e": -1.38, "mean_born_charge_e": -2.63}}, "largest_shear_stress_that_the_held_shape_leaves_GPa": 1.4, "anions'_mean_tetragonal_shift_along_a_b_c_A": [0.27, 0.01, 0.0], "vacancies'_and_guest_anions'_sites": [{"what": "anion vacancy", "bonded_sites": ["Hf", "Hf", "Hf", "Hf"], "nearest_dopant_A": 6.8, "nearest_vacancy_A": 6.3}, {"what": "anion vacancy", "bonded_sites": ["Hf", "Hf", "Hf", "Mg"], "nearest_dopant_A": 2.1, "nearest_vacancy_A": 3.6}, {"what": "anion vacancy", "bonded_sites": ["Hf", "Hf", "Hf", "Hf"], "nearest_dopant_A": 5.4, "nearest_vacancy_A": 3.6}], "effective_polar_frequency_per_cm": 225, "ions'_part_of_the_permittivity_33": {"linear": 38.3, "between fields of ±1 MV/cm": 55.9}}}, "monoclinic (P2₁/c)": {"mean_static_permittivity": {"r²SCAN+rVV10": 17.2, "r²SCAN": 17.6, "PBEsol": 18.3, "LDA": 17.5, "HSE06": 17.0}, "static_permittivity's_principal_values": {"r²SCAN+rVV10": [14.4, 17.9, 19.5], "r²SCAN": [14.7, 18.3, 19.9], "PBEsol": [15.2, 18.9, 20.7], "LDA": [14.6, 18.1, 19.9], "HSE06": [14.4, 17.5, 19.0]}, "mean_optical_permittivity": {"r²SCAN+rVV10": 4.88, "r²SCAN": 4.85, "PBEsol": 5.31, "LDA": 5.37, "HSE06": 4.53}, "Hill_bulk_and_shear_moduli_GPa": {"r²SCAN+rVV10": [187, 98]}, "gap_eV": {"r²SCAN+rVV10": 1.27, "r²SCAN": 1.27, "PBEsol": 1.01, "LDA": 0.94, "HSE06": 1.81}, "lattice_constants_A": {"r²SCAN+rVV10": [5.244, 5.089, 5.171], "r²SCAN": [5.274, 5.111, 5.171], "PBEsol": [5.251, 5.093, 5.166], "LDA": [5.197, 5.046, 5.13], "HSE06": [5.282, 5.124, 5.165]}, "what_explains_them_in_r²SCAN+rVV10": {"angles_deg": [90.0, 90.0, 99.2], "volume_per_cation_site_A3": 34.05, "density_g_per_cm3": 9.957, "by_element": {"Mg": {"coordination": 5.8, "bond_A": 2.113, "bader_charge_e": 1.77, "mean_born_charge_e": 2.36, "shift_against_O_pm_per_MV_per_cm": 0.55}, "Hf": {"coordination": 6.5, "bond_A": 2.121, "bader_charge_e": 2.64, "mean_born_charge_e": 5.01, "shift_against_O_pm_per_MV_per_cm": 0.49}, "O": {"coordination": 3.4, "bond_A": 2.122, "bader_charge_e": -1.37, "mean_born_charge_e": -2.59}}, "largest_shear_stress_that_the_held_shape_leaves_GPa": 0.4, "vacancies'_and_guest_anions'_sites": [{"what": "anion vacancy", "bonded_sites": ["Hf", "Hf", "Hf"], "nearest_dopant_A": 5.4, "nearest_vacancy_A": 2.5}, {"what": "anion vacancy", "bonded_sites": ["Hf", "Hf", "Hf", "Hf"], "nearest_dopant_A": 5.9, "nearest_vacancy_A": 2.5}, {"what": "anion vacancy", "bonded_sites": ["Hf", "Hf", "Mg"], "nearest_dopant_A": 2.1, "nearest_vacancy_A": 4.2}], "effective_polar_frequency_per_cm": 350, "ions'_part_of_the_permittivity_33": {"linear": 13.0, "between fields of ±1 MV/cm": 13.0}}}}, "changes": {"from": "HfO2 with Mg on 3.12% of the cation sites and compensating vacancies on 1.56% of the O sites, stress-free", "the polar phase's mean static permittivity": {"r²SCAN+rVV10": 0.3, "r²SCAN": 0.2, "PBEsol": 0.3, "LDA": 0.4, "HSE06": 0.2, "methods_agree_on_the_sign": "too close to tell"}, "the polar phase's e33, in C/m²": {"r²SCAN+rVV10": -0.24, "r²SCAN": -0.22, "PBEsol": -0.24, "LDA": -0.27, "HSE06": -0.19, "methods_agree_on_the_sign": "yes"}, "the polar phase's d33 with its plane clamped, in pm/V": {"r²SCAN+rVV10": -0.79, "r²SCAN": -0.69, "PBEsol": -0.82, "LDA": -0.94, "HSE06": -0.59, "methods_agree_on_the_sign": "yes"}, "the tetragonal phase's mean static permittivity": {"r²SCAN+rVV10": -33.5, "PBEsol": -34.7, "LDA": -28.3, "HSE06": -26.2, "methods_agree_on_the_sign": "yes", "note": "In at least one method the other case's tetragonal cell is far from its pure phase and is stable only as it's held."}, "the monoclinic phase's mean static permittivity": {"r²SCAN+rVV10": 0.2, "r²SCAN": 0.3, "PBEsol": 0.4, "LDA": 0.4, "HSE06": 0.3, "methods_agree_on_the_sign": "too close to tell"}}, "r²SCAN+rVV10_structure_of_the_polar_phase": {"cell_A": [[10.443, 0.0, 0.0], [0.0, 10.021, 0.0], [0.0, 0.0, 10.08]], "fractional_positions": {"Mg": "0.9710 0.9720 0.9874", "Hf": "0.9823 0.9908 0.5024; 0.0147 0.7600 0.7528; 0.0144 0.7611 0.2492; 0.9830 0.4890 0.0001; 0.9845 0.4917 0.5005; 0.0139 0.2552 0.7495; 0.0142 0.2683 0.2693; 0.7682 0.9897 0.7518; 0.7729 0.9918 0.2459; 0.7342 0.7598 0.0021; 0.7336 0.7595 0.5004; 0.7665 0.4903 0.7500; 0.7657 0.4924 0.2486; 0.7383 0.2522 0.0024; 0.7321 0.2570 0.5000; 0.4818 0.9908 0.0029; 0.4821 0.9894 0.5008; 0.5163 0.7583 0.7507; 0.5168 0.7614 0.2517; 0.4888 0.4945 0.9965; 0.4819 0.4916 0.5006; 0.5184 0.2569 0.7490; 0.5178 0.2573 0.2494; 0.2617 0.9885 0.7542; 0.2625 0.9916 0.2516; 0.2293 0.7638 0.0012; 0.2318 0.7584 0.5019; 0.2646 0.4946 0.7498; 0.2692 0.4958 0.2421; 0.2544 0.2687 0.9846; 0.2331 0.2576 0.5007", "O": "0.8633 0.8481 0.8714; 0.8817 0.8533 0.6241; 0.8682 0.8554 0.3757; 0.8763 0.8440 0.1270; 0.9354 0.5853 0.8191; 0.8152 0.5881 0.5688; 0.9365 0.5862 0.3172; 0.8148 0.5845 0.0650; 0.8672 0.3523 0.8761; 0.8824 0.3536 0.6251; 0.8637 0.3573 0.3773; 0.8892 0.3532 0.1272; 0.9336 0.0888 0.8123; 0.8133 0.0877 0.5681; 0.9349 0.0917 0.3239; 0.8316 0.0922 0.0727; 0.6145 0.8950 0.8768; 0.6312 0.8940 0.6269; 0.6171 0.8955 0.3764; 0.6313 0.8981 0.1260; 0.6809 0.6570 0.8199; 0.5652 0.6608 0.5678; 0.6848 0.6612 0.3183; 0.5651 0.6630 0.0707; 0.6138 0.3910 0.8741; 0.6327 0.3949 0.6241; 0.6135 0.3944 0.3744; 0.6380 0.3924 0.1240; 0.6828 0.1574 0.8216; 0.5644 0.1596 0.5696; 0.6840 0.1605 0.3179; 0.5685 0.1575 0.0717; 0.3674 0.8551 0.8764; 0.3810 0.8553 0.6278; 0.3662 0.8543 0.3762; 0.3810 0.8570 0.1269; 0.4336 0.5844 0.8160; 0.3171 0.5904 0.5685; 0.4344 0.5892 0.3167; 0.3157 0.5889 0.0651; 0.3822 0.3547 0.6306; 0.3588 0.3588 0.3728; 0.3917 0.3566 0.1163; 0.4256 0.0991 0.8299; 0.3142 0.0887 0.5725; 0.4310 0.0915 0.3218; 0.3075 0.0935 0.0720; 0.1169 0.8940 0.8768; 0.1311 0.8953 0.6269; 0.1170 0.8946 0.3775; 0.1314 0.8943 0.1290; 0.1832 0.6621 0.8198; 0.0653 0.6613 0.5705; 0.1823 0.6544 0.3236; 0.0699 0.6524 0.0743; 0.1227 0.3949 0.8770; 0.1332 0.3977 0.6179; 0.1359 0.3671 0.1297; 0.1824 0.1625 0.8244; 0.0661 0.1603 0.5705; 0.1787 0.1639 0.3186"}}, "notes_on_the_results": {"doubts": ["In every method the tetragonal cell has distorted with the cell's own period, and only 21 to 41% of the Hf and Zr that could have eight bonds keep them. That can halve its permittivity.", "In r²SCAN+rVV10 the tetragonal cell would deform if it were wholly free, so its permittivity is only that of a held cell. The other methods weren't tested for that.", "The tetragonal phase's ions don't respond linearly to fields of ±1 MV/cm in r²SCAN+rVV10, so its linear values may hold only for much smaller ones.", "The methods disagree widely on the tetragonal phase's mean static permittivity: from 27.1 to 43.6.", "The tetragonal phase's atoms moved further after its cell was relaxed, which leaves a stress of 0.8 GPa in r²SCAN+rVV10, 0.6 GPa in r²SCAN, 0.5 GPa in PBEsol and 0.6 GPa in LDA."]}, "run_times": ["one phase's search with PET-MAD, and its r²SCAN+rVV10 relaxations in our DFT code, 3 runs (95 atoms): 520 to 894 s each on 4 vCPUs (AMD EPYC).", "one phase's search with PET-MAD, and its r²SCAN+rVV10 relaxations in our DFT code, 3 runs (95 atoms): 533 to 1,106 s each on 8 vCPUs (AMD EPYC).", "r²SCAN+rVV10 single points in our DFT code with a vacancy on each distinct site, and relaxations with steps from PET-MAD, 6 runs (93 to 94 atoms): 1,510 to 3,925 s each on 8 vCPUs (AMD EPYC, Intel Xeon).", "r²SCAN+rVV10 relaxations and responses to fields and strains, for 3 phases, in our DFT code (93 atoms): 267 s on one H100.", "the phases relaxed again in r²SCAN, in our DFT code, with steps from PET-MAD (93 atoms): 914 s on 8 vCPUs (Intel Xeon).", "r²SCAN relaxations and responses to fields and strains, for 3 phases, in our DFT code (93 atoms): 6,401 s on 16 vCPUs (Intel Xeon).", "the phases relaxed again in PBEsol, in our DFT code, with steps from PET-MAD (93 atoms): 764 s on 8 vCPUs (Intel Xeon).", "PBEsol relaxations and responses to fields and strains, for 3 phases, in our DFT code (93 atoms): 1,329 s on 16 vCPUs (AMD EPYC).", "the phases relaxed again in LDA, in our DFT code, with steps from PET-MAD (93 atoms): 407 s on 8 vCPUs (Intel Xeon).", "LDA relaxations and responses to fields and strains, for 3 phases, in our DFT code (93 atoms): 98 s on one H100.", "HSE06 relaxations and responses to fields and strains, for 3 phases, in our DFT code (93 atoms): 635 s on one H100."]}